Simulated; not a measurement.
{"formula": "Hf2Ir2Au", "space_group": "P4/mbm", "property": "optical response and colour of a metal", "method": {"name": "r²SCAN", "program": "dft", "known_error": "In our tests on 21 metals, its reflectance near 633 nm missed the measured one by 4 percentage points in the median, but by 19 to 28 in copper, TiN and AuAl₂, and in an earlier test by 38 in VN."}, "notes": ["The spectrum is that of independent particles, without local fields or spin–orbit coupling. The free electrons' damping isn't calculated, but taken as 0.1 eV. The transitions between bands are smeared by 0.1 eV, and their lifetimes, which would smooth peaks and dips, are left out.", "A reflectance is a flat surface's at normal incidence, and the colour is that of its mirror reflection in daylight. They and ε are means over polarisations. The film is free-standing and has that mean ε, and the sunlight is AM1.5G. The sphere is far smaller than the wavelength, and a value for a range is a mean over photon energy.", "r²SCAN puts the filled d bands of Au too high, so any transitions from them begin too low, in a true metal by some tenths of an eV.", "The lowest plasmon is taken as the first energy at which ε₁ rises through zero with an ε₂ under 2, or under 5 if that zero is sharp. The strongest peak of energy loss can lie far higher. Over 8 eV ε₁ often grazes zero, so the plasmon can be many eV wide, and another zero could have counted. Its energy hasn't been tested against measurement."], "values": {"unscreened_plasma_energy_of_free_electrons_eV": 4.13, "least_unscreened_plasma_energy_over_polarisations_eV": 3.64, "polarisation_of_plasmon_and_onset": "across c", "lowest_plasmon_eV": 13.12, "interband_onset_eV": null, "reflectance_percent": {"450 nm": 46, "550 nm": 51, "633 nm": 51, "650 nm": 51}, "permittivity_at_633_nm": {"ε1": 1.5, "ε2": 19}, "interband_ε2": {"0.5 eV": 71, "0.75 eV": 54, "1 eV": 36, "1.25 eV": 30, "1.5 eV": 24, "2 eV": 18, "3 eV": 13, "5 eV": 12}, "colour_CIELAB": {"L*": 76, "a*": -3, "b*": 4, "C*": 5}, "sunlight_absorbed_by_an_opaque_piece_percent": 42, "daylight_through_a_10_nm_film_percent": 24, "width_of_hyperbolic_range_eV": 0.0, "absorption_of_a_small_sphere_in_water_um2_per_um3": {"400 to 700 nm": 15, "700 to 1350 nm": 5.6}, "mean_interband_ε2_from_800_to_2500_nm": 40}, "structure": {"cell": {"a": 7.596, "c": 3.122}, "sites": [["Hf", "4g", 0.1607, 0.6607, 0], ["Ir", "4h", 0.3633, 0.8633, 0.5], ["Au", "2b", 0, 0, 0.5]], "relaxed_in": "r²SCAN", "starting_structure": "a calculated one from the Alexandria database"}, "ground_state": {"method": "r²SCAN", "program": "dft", "energy_above_hull_meV_per_atom": 75, "magnetic_order": "none"}, "notes_on_the_results": {"notes": ["The free electrons' plasma energy is 4.13 eV (4.4 across c and 3.6 along c). The plasmon is given for light polarised across c, where the crystal conducts best. That polarisation's ε₁ first rises through zero at 1.79 eV, but with an ε₂ of 14 that is too damped to count as a plasmon. The lowest zero that is sharp, or has little loss, is the plasmon at 13.12 eV.", "For light polarised across c, the ε₂ of the transitions between bands is already over 1 at 0.3 eV, the lowest energy that is looked at, so no onset is given. A clear window, in which it stays under 1 just above the plasmon, is looked for only where the plasmon lies under 5 eV.", "At 633 nm, depending on the polarisation, it reflects 48% across c and 57% along c, a contrast of 9 points.", "The absorption of a small sphere of it in water has no strong, clear peak between 0.5 and 5 eV, but rises to 38 μm² per μm³ by 5 eV. The sphere's plasmon needs ε₁ near −3.5 and a small ε₂.", "From 2.40 eV to 4.32 eV, ε₁ is negative for one polarisation and positive for another, and that is the widest of several such stretches. But to count as hyperbolic it has to be larger in size than ε₂ in both, and no such range is 0.05 eV wide. Within that stretch it comes nearest at 3.00 eV, where ε is 4.2 + 11i across c and −2.8 + 17i along c."]}, "run_times": {"this_property": ["r²SCAN single point with independent-particle optics (10 atoms, 350 k-points, 175-point k-mesh for the optics, 200 bands, k·p interpolation between the k-points): 3.4 min on 4 vCPUs (Intel Xeon)."]}}